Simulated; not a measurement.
{"formula": "LaPdPtIn2", "space_group": "P4/nmm", "property": "relaxed structure and formation energy", "method": {"name": "r²SCAN", "program": "dft", "known_error": "On alloys and other crystals with few anions or none in our tests, it missed measured formation enthalpies by 0.05 eV per atom and volumes by 1.5% on average. Its competing phases and elements may have used any of our builds. Put on one zero, their energies agreed within 0.13 meV per atom in nine of ten, but about one magnetic run in fifty ended in another state."}, "notes": ["A learned potential took the relaxation's first steps, and DFT finished it. No distortion of lower symmetry was looked for, except any that an order of spins or orbitals brings, so the crystal may be unstable against one.", "The values with spin–orbit coupling rest on a further run, with no atom moved. All the others leave it out.", "The hull is built from a list of measured and predicted phases of these elements, in the same method. Most of those were relaxed by a learned potential and then loosely by DFT, which in a few left the potential's cell as it was.", "In our tests the cohesive energies of 22 transition metals missed by 0.4 eV per atom on average, and a compound carries its elements' errors in proportion.", "The states at the Fermi level are averaged over about 0.1 eV.", "A label such as In1 counts that element's sites, in the structure's order.", "The formation energy is relative to double hcp La, fcc Pd (ferromagnetic in r²SCAN, unlike the real metal; the moments lower that metal by about 10 meV per Pd atom), fcc Pt and tetragonal In.", "Our list of phases has no other structure of this formula, so none was compared."], "values": {"formation_energy_eV_per_atom": -0.835, "energy_above_hull_meV_per_atom": 56, "cohesive_energy_eV_per_atom": 4.54, "band_gap_eV": 0.0, "states_at_fermi_level_per_eV_per_atom": 0.64, "unenhanced_sommerfeld_coefficient_mJ_per_K2_per_mol_of_atoms": 1.51, "density_g_per_cm3": 9.74, "volume_Å3_per_atom": 22.85, "magnetic_order": "none", "formation_energy_with_spin_orbit_eV_per_atom": -0.827, "band_gap_with_spin_orbit_eV": 0.0, "states_at_fermi_level_with_spin_orbit_per_eV_per_atom": 0.63, "dimensions_of_bonding": 3, "is_polar": false, "nearest_neighbours_Å": {"Pt–In": 2.62, "Pd–In": 2.65, "La–Pt": 3.48}, "neighbours": {"La": "4 Pt at 3.48 Å, 8 In (4 at 3.53 and 4 at 3.56 Å) and 4 Pd at 3.54 Å", "Pd": "4 In at 2.65 Å, 4 Pd at 3.25 Å and 4 La at 3.54 Å", "Pt": "5 In (1 at 2.62 and 4 at 2.73 Å) and 4 La at 3.48 Å", "In1": "4 Pt at 2.73 Å, 4 In at 3.25 Å and 4 La at 3.56 Å [distorted cuboctahedron]", "In2": "1 Pt at 2.62 Å, 4 Pd at 2.65 Å and 4 La at 3.53 Å"}, "lowest_mixture_of_other_formulas": [{"formula": "LaPtIn", "space_group": "P-62m", "share_of_atoms": 0.6, "formation_energy_eV_per_atom": -1.104, "structure_is_from": "the Materials Project"}, {"formula": "Pd13In9", "space_group": "P-3m1", "share_of_atoms": 0.209, "formation_energy_eV_per_atom": -0.588, "structure_is_by_analogy": true}, {"formula": "Pd2In3", "space_group": "P-3m1", "share_of_atoms": 0.191, "formation_energy_eV_per_atom": -0.556, "structure_is_from": "the Materials Project"}], "energy_above_that_mixture_meV_per_atom": 56}, "structure": {"origin_choice": 2, "cell": {"a": 4.598, "c": 10.809}, "sites": [["La", "2c", 0.25, 0.25, 0.249], ["Pd", "2a", 0.75, 0.25, 0], ["Pt", "2c", 0.25, 0.25, 0.6365], ["In", "2b", 0.75, 0.25, 0.5], ["In", "2c", 0.25, 0.25, 0.8786]], "relaxed_in": "r²SCAN", "before_relaxation": {"source": "a guess, made by putting other elements into a known structure and scaling its cell", "space_group": "P4/nmm", "origin_choice": 2, "cell": {"a": 4.628, "c": 10.816}, "sites": [["La", "2c", 0.25, 0.25, 0.2555], ["Pd", "2a", 0.75, 0.25, 0], ["Pt", "2c", 0.25, 0.25, 0.6321], ["In", "2b", 0.75, 0.25, 0.5], ["In", "2c", 0.25, 0.25, 0.8757]]}}, "notes_on_the_results": {"notes": ["No lower state came from starting with parallel or opposed spins."]}, "run_times": {"relaxation_and_ground_state": ["The learned potential PET-MAD, first guess at the structure, which DFT may not use (10 atoms): 12 s on 4 vCPUs (AMD EPYC).", "r²SCAN single point, 7 runs (10 atoms): from 14 s (144 k-points, light settings) to 34 s (144 k-points, spin-polarised, light settings) on 4 vCPUs (Intel Xeon), summing to 2.9 min.", "r²SCAN single point, 4 runs (20 atoms, 72 k-points, spin-polarised, light settings): 8 to 32 s each on 16 vCPUs, summing to 87 s.", "r²SCAN relaxation, 2 runs (10 atoms): 17 s (192 k-points, 7 steps) and 22 s (196 k-points, 8 steps) on 16 vCPUs (Intel Xeon).", "r²SCAN single point with band energies (10 atoms, 196 k-points, bands at 111 k-points): 18 s on 16 vCPUs (Intel Xeon).", "r²SCAN single point with density of states (10 atoms, 147 k-points, 1,176-point k-mesh for the density of states): 10 s on 16 vCPUs (Intel Xeon).", "r²SCAN+SOC single point with density of states (10 atoms, 147 k-points, 1,176-point k-mesh for the density of states): 39 s on 16 vCPUs (Intel Xeon).", "Together these used 64 vCPU-minutes."]}}